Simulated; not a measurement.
{"formula": "Ag2SnF6", "space_group": "P4_2/mnm", "property": "Seebeck coefficient against doping and temperature", "of": {"carriers": "electrons"}, "method": {"name": "Boltzmann equation at a constant relaxation time, on r²SCAN's bands with spin–orbit coupling", "program": "The DFT code and BoltzTraP2 26.3.1", "known_error": "In our only tests with gaps over 1 eV in r²SCAN, on three oxides and TiCoSb, whose gaps reach 2.2 eV, it fell short of all 14 measured coefficients, typically by a third. Our checks add no k-points between the lines that a note describes, so a value can occasionally be off by several times what they show, above all where many bands cross near an edge, as in a supercell."}, "notes": ["Each mass is that of one parabolic band with as many electrons and the same conductivity or Seebeck coefficient.", "The values without an axis are for grains of all orientations side by side.", "While one sign of carrier conducts, the coefficient depends on how the relaxation time changes with energy, and not on its length. The second set of values has scattering in proportion to the density of states, which in doped crystals missed measurements by more, nearly always falling short, and sometimes had the wrong sign.", "The highest power factor is sought among the dopings of 10¹⁷ to 10²¹ per cm³ that give the coefficient the carriers' own sign, and leave the Fermi level within 0.5 eV of the gap.", "Doping only moves the Fermi level in the static crystal's bands, which is crude at 10²¹ per cm³. Phonon drag and polarons are left out, and whether the crystal can be so doped or so heated isn't calculated.", "The remaining notes are on the crystal's structure and ground state.", "r²SCAN puts Cu's and Ag's filled d levels too high, so such a compound's gap is typically 1 to 2 eV too narrow, and can close."], "caution": "Some of these results are doubtful; see the notes after them.", "structure": {"cell": {"a": 5.289, "c": 10.532}, "sites": [["Ag", "4e", 0, 0, 0.3382], ["Sn", "2a", 0, 0, 0], ["F", "4f", 0.2639, 0.2639, 0], ["F", "8j", 0.3186, 0.3186, 0.3628]], "relaxed_in": "r²SCAN", "starting_structure": "a calculated one from the Alexandria database"}, "values": {"net_doping_per_cm3": [1e+18, 1e+19, 1e+20, 1e+21], "seebeck_coefficient_microvolt_per_K": {"300 K": [-406, -215, -69, null], "600 K": [-496, -300, -125, null], "900 K": [-549, -352, -167, null]}, "seebeck_coefficient_with_scattering_by_density_of_states_microvolt_per_K": {"300 K": [-362, -175, -46, null], "600 K": [-450, -256, -91, null], "900 K": [-502, -306, -128, null]}, "seebeck_coefficient_by_axis_microvolt_per_K": {"a": {"300 K": [-406, -215, -69, null], "600 K": [-496, -300, -125, null], "900 K": [-548, -352, -167, null]}, "c": {"300 K": [-406, -215, -68, null], "600 K": [-496, -300, -125, null], "900 K": [-549, -352, -168, null]}}, "conductivity_over_relaxation_time_1e18_per_ohm_m_s": {"300 K": [0.055, 0.55, 5.4, null], "600 K": [0.054, 0.54, 5.3, null], "900 K": [0.054, 0.54, 5.3, null]}, "conductivity_over_relaxation_time_by_axis_1e18_per_ohm_m_s": {"a": {"300 K": [0.055, 0.55, 5.3, null], "600 K": [0.054, 0.54, 5.3, null], "900 K": [0.053, 0.53, 5.2, null]}, "c": {"300 K": [0.056, 0.56, 5.5, null], "600 K": [0.055, 0.55, 5.4, null], "900 K": [0.055, 0.54, 5.4, null]}}, "undoped_seebeck_coefficient_microvolt_per_K": {"900 K": -855}, "undoped_seebeck_coefficient_with_scattering_by_density_of_states_microvolt_per_K": {"900 K": -879}, "undoped_seebeck_coefficient_by_axis_microvolt_per_K": {"a": {"900 K": -828}, "c": {"900 K": -910}}, "undoped_conductivity_over_relaxation_time_1e18_per_ohm_m_s": {"900 K": 0.00069}, "undoped_conductivity_over_relaxation_time_by_axis_1e18_per_ohm_m_s": {"a": {"900 K": 0.0007}, "c": {"900 K": 0.00069}}, "undoped_carriers_of_each_sign_per_cm3": {"900 K": 1.3e+16}, "fermi_level_above_the_conduction_band_bottom_eV": {"300 K": [-0.06, 0.01, 0.15, null], "600 K": [-0.17, -0.04, 0.14, null], "900 K": [-0.3, -0.12, 0.11, null]}, "conductivity_mass_in_electron_masses": {"300 K": [0.51, 0.51, 0.52, null], "600 K": [0.52, 0.52, 0.53, null], "900 K": [0.53, 0.53, 0.53, null]}, "seebeck_mass_in_electron_masses": {"300 K": [0.51, 0.51, 0.51, null], "600 K": [0.51, 0.51, 0.51, null], "900 K": [0.51, 0.51, 0.52, null]}, "highest_power_factor_over_relaxation_time_1e10_W_per_m_K2_s": {"300 K": 3.0, "600 K": 8.4, "900 K": 15}, "doping_at_that_power_factor_per_cm3": {"300 K": 3e+19, "600 K": 9e+19, "900 K": 2e+20}, "seebeck_coefficient_at_that_power_factor_microvolt_per_K": {"300 K": -131, "600 K": -132, "900 K": -133}, "gap_of_these_bands_eV": 1.66}, "ground_state": {"method": "r²SCAN", "program": "dft", "energy_above_hull_meV_per_atom": 9, "magnetic_order": "none"}, "notes_on_the_results": {"notes": ["The bands have a gap of 1.66 eV, against a gap of 1.72 eV without spin–orbit coupling.", "Within 0.3 eV of their bottom, the conduction bands have minima at Γ (one valley).", "The sums count the calculated bands' states within 1.2 eV of the band edges, with BoltzTraP2's limit on the Fermi function's argument (fd._FD_XMAX) set to 60. For the second set, our script finds the mean squared velocity at each energy in bins of 0.005 meV, on up to eight randomly shifted k-meshes.", "BoltzTraP2 interpolated the bands from 423 k-points that symmetry leaves distinct, and misses further points near the edges by about 1 meV. The crystal's lattice planes lie up to 10.5 Å apart, so each k-point near a band edge was put on a line of 16 across the zone, at right angles to those planes. As a check, the sums were repeated with lines of half as many, and with a Fourier series that is smoother from one line to the next, each time with other random shifts. That changes the given tables of Seebeck coefficients and conductivities by 2% or less, with a coefficient's size taken as at least 86 μV/K and at most 500.", "The undoped values hang on the gap, and the coefficient above all on the assumption that electrons and holes have the same relaxation time. At 900 K they hold only for a perfect crystal, since a real one's defects can outnumber so few carriers. At 300 and 600 K so few carriers cross the gap that they aren't given.", "A null Seebeck coefficient at one doping is where the Fermi level would lie over 0.5 eV beyond the gap, which wasn't calculated.", "The remaining notes are on the crystal's structure and ground state.", "The crystal lies 9 meV per atom above another structure of this formula, one from our own calculations in space group C2/m."]}, "run_times": {"this_property": ["r²SCAN+SOC single point with band energies, 3 runs (18 atoms, 36 k-points): from 13 s (bands at 17 k-points) to 36 s (bands at 102 k-points) on 16 vCPUs (AMD EPYC), summing to 64 s.", "r²SCAN+SOC single point with band energies, 2 runs (18 atoms, 36 k-points, bands at 163 k-points): 2.0 to 5.1 min each on 16 vCPUs (Intel Xeon).", "BoltzTraP2, band interpolation and Boltzmann transport, 3 runs (18 atoms, 20 bands): from 12 s (231 irreducible k-points) to 16 s (423 irreducible k-points) on 4 vCPUs (AMD EPYC), summing to 43 s.", "BoltzTraP2, band interpolation and search for valleys (18 atoms, 20 bands, 103 irreducible k-points): 2 s on 4 vCPUs (Intel Xeon).", "Together these used 2.2 vCPU-hours."]}}